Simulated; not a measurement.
{"film": "amorphous Ga–Zn oxide (Ga:Zn = 5:1)", "defect": "an oxygen vacancy", "method": "Plane-wave PAW DFT in VASP 6.6.1, with the potentials In_d, Ga_d_GW, Zn, O and H, at 450 eV, in a periodic amorphous cell of about 72 metal atoms, made self-consistent at the one k-point (¼, ¼, ¼). Each run begins with a rough one in PBEsol, which in a charged cell gives a BRMIX warning, as it starts from neutral atoms. Every run is a single point at a structure that r²SCAN relaxed in our DFT code, in a cell that a learned potential had quenched. A defect's structure is a minimum from a search about one site. It needn't be the lowest there, nor its charge the stable one. The cell has one defect for about 100 O, and a uniform background cancels any charge. Its O are matched to the perfect film's by the least movement, which also names any vacant site, and a distance from the defect is from the nearest of that site and its H. r²SCAN and LAK are meta-GGAs, and HSE06 is a screened hybrid. A quadrupole coupling, as NMR sees it, is C_Q = eQV_zz/h, where V_zz is the largest principal value in size of the electric field gradient at the nucleus, with the atoms at rest and no spin. η is that tensor's asymmetry, from 0 to 1, and near 1 the sign of C_Q means little. Q is 2.85783 for ²H, −25.58 for ¹⁷O, 772 for ¹¹⁵In, 107 for ⁷¹Ga and 122 for ⁶⁷Zn, in mb (Pyykkö, Mol. Phys. 116, 1328, 2018), the last good to 8%. The cores are frozen, so their polarisation is left out. The atoms described are any H, any hydroxyl's O, the nearest metal to any H on metal and, where electrons are trapped, the nearby metal or pair of metals whose spheres gain most s electrons in r²SCAN. Beside an H, those must also match the metals that hold the electrons in our DFT code. If that leaves no O or no metal, the most changed one is added, which is that within 4 Å whose 1s level the defect moves most, up or down. In, Ga and Zn count as bonded to O within 2.65, 2.35 and 2.5 Å, and to H within 2.45, 2.2 and 2.25, and H to O within 1.3.", "film's_making": "The film is modelled by 8 cubic, periodic and stoichiometric cells of 174 atoms, with no surface and no hydrogen of their own. A learned potential cooled each from a melt, at 10 K/ps from 1,900 to 700 K, at no pressure. r²SCAN relaxed the cells to zero pressure, though a cube keeps a shear stress of about 1 GPa, and aged them: it put a vacancy (neutral, and +2) or a proton at each O, or a hydride beside each metal atom, relaxed, undid that and relaxed again, and kept any form that was over 0.04 eV lower with no O–O or metal–metal bond. A wider search can still find lower ones. A sputtered or ALD film isn't made so, and its structure may differ.", "known_errors": "Against PySCF's r²SCAN with all electrons in 11 small molecules, the gradients at In, Ga and Zn were on average 10 to 12% too small with the usual potentials, and 2 to 4% with semicore ones, which free the next s and p shells. With either they were about 4% too small at O, and 3% too large at H. In four cells of amorphous InGaZnO₄, semicore potentials raised In's by 10%, Ga's by 9% and Zn's by 4%. No value here is corrected for that. In five defects' cells with the usual potentials, a cutoff of 600 eV or four k-points moved an element's in r²SCAN by under 1% on average. No larger cell was tried, and no second code has repeated a film.", "lab_check": "Against seven measured couplings of Zn, Ga and O in crystalline oxides and hydroxides, r²SCAN's median miss was 20%, which misses our bar of 15%, LAK's 20% and HSE06's 18%. r²SCAN's were 20 to 26% too small at three Ga, 43% at the one Zn, and up to 17% too large at three O. With semicore potentials, which we tried afterwards, its median miss was 18%. We found none at In or H, or in a film.", "series": "Quadrupole couplings: oxygen vacancies in amorphous Ga–Zn oxide (Ga:Zn = 5:1)", "cell": {"name": "cell 7, site 93", "atoms_with_no_defect": "Ga60 Zn12 O102", "side_Å": 12.86, "film's_density_g/cm³": 5.2}, "charge": "0", "metals_about_the_vacant_site_in_the_perfect_film": "Ga3", "atoms_within_4_Å_of_the_defect_or_described_below,_by_their_numbers_in_this_cell,_xyz_in_Å": "the vacant site: 0.00 0.00 0.00; Ga 8: -0.44 -0.77 -1.22; Ga 11: 1.42 -0.39 0.39; O 129: -1.75 0.47 0.02; Ga 46: -0.75 1.52 1.03; O 143: 1.10 1.19 1.29; O 100: -0.35 0.34 -2.81; O 119: 1.47 -1.78 1.67; O 113: 0.54 -2.53 -1.28; O 123: -2.15 -1.39 -1.55; Ga 44: 1.37 1.00 -2.66; O 141: 1.88 2.22 -1.38; O 82: -0.24 3.19 0.50; Zn 69: 0.45 -3.18 0.56; O 91: 3.27 -0.26 -0.09; O 128: -0.95 1.37 2.87; Ga 21: 1.65 2.88 0.47; Ga 59: -3.38 -0.16 -0.64; O 84: 2.47 -0.50 -2.88; Ga 55: -1.70 -0.17 3.56; O 120: -2.68 -1.30 2.65", "nuclei": [{"nucleus": "¹⁷O of atom 113", "is": "the most changed O within 4 Å", "neighbours_(and_how_many_O_each_metal_has)": "Ga at 1.82 Å (4 O), Zn at 1.95 Å (4 O), Ga at 2.01 Å (4 O)", "from_the_defect_Å": 2.88, "in_the_perfect_film": "Ga at 1.85 Å (4 O), Ga at 1.87 Å (4 O), Zn at 2.00 Å (4 O)", "moved_from_there_Å": 0.13, "in_the_perfect_film_in_r²SCAN": {"C_Q_MHz": 5.16, "η": 0.29}, "C_Q_MHz": {"r²SCAN": 4.83, "LAK": 4.52, "HSE06": 4.96}, "η": {"r²SCAN": 0.49, "LAK": 0.48, "HSE06": 0.52}}, {"nucleus": "⁷¹Ga of atom 11", "is": "a metal with a share of the trapped electrons", "neighbours": "O at 1.85, 1.89 and 1.92 Å; nearest metal Ga at 2.49 Å", "from_the_defect_Å": 1.52, "in_the_perfect_film": "O at 1.79, 1.82, 1.85 and 1.87 Å; nearest metal Ga at 3.04 Å", "moved_from_there_Å": 0.62, "s_electrons_gained_in_r²SCAN": 0.1, "in_the_perfect_film_in_r²SCAN": {"C_Q_MHz": -16.7, "η": 0.54}, "C_Q_MHz": {"r²SCAN": 16.9, "LAK": -18.4, "HSE06": -17.8}, "η": {"r²SCAN": 0.96, "LAK": 0.94, "HSE06": 0.98}}, {"nucleus": "⁷¹Ga of atom 8", "is": "a metal with a share of the trapped electrons", "neighbours": "O at 1.85, 1.94, 2.01 and 2.19 Å; nearest metal Ga at 2.49 Å", "from_the_defect_Å": 1.51, "in_the_perfect_film": "O at 1.80, 1.85, 1.85 and 1.85 Å; nearest metal Ga at 2.96 Å", "moved_from_there_Å": 0.34, "s_electrons_gained_in_r²SCAN": 0.06, "in_the_perfect_film_in_r²SCAN": {"C_Q_MHz": 13.1, "η": 0.38}, "C_Q_MHz": {"r²SCAN": -29.1, "LAK": -30.6, "HSE06": -30.3}, "η": {"r²SCAN": 0.41, "LAK": 0.39, "HSE06": 0.4}}], "other_atoms_within_4_Å": {"columns": "the atom (and its neighbours), its distance from the defect in Å, C_Q in MHz in the perfect film in r²SCAN, the same here in r²SCAN, LAK and HSE06, and η here in r²SCAN", "rows": ["O 129 (Ga3) 1.81 5.29 -5.51 -5.17 -5.78 0.83", "Ga 46 (4 O) 1.99 -14.3 26.0 26.1 26.8 0.71", "O 143 (Ga3) 2.08 5.10 2.43 2.24 2.58 0.60", "O 100 (Ga3) 2.85 6.63 6.10 5.69 6.29 0.52", "O 119 (Ga2Zn) 2.85 5.94 5.49 5.09 5.64 0.82", "O 123 (Ga3) 2.99 5.23 4.43 4.03 4.69 0.41", "Ga 44 (4 O) 3.16 17.5 16.7 16.8 17.1 0.85", "O 141 (Ga2Zn) 3.22 -5.11 -4.91 -4.63 -5.09 0.79", "O 82 (Ga3) 3.23 5.43 4.87 4.47 5.11 0.29", "Zn 69 (4 O) 3.26 -13.7 -16.5 -16.6 -17.0 0.20", "O 91 (Ga3) 3.28 5.86 5.06 4.72 5.27 0.57", "O 128 (Ga3) 3.32 6.38 6.31 5.92 6.45 0.32", "Ga 21 (5 O, was 6 O) 3.35 28.1 24.5 24.9 25.0 0.07", "Ga 59 (5 O) 3.44 24.3 26.0 26.1 26.9 0.17", "O 84 (Ga2Zn) 3.83 -5.28 -5.47 -5.27 -5.64 1.00", "Ga 55 (4 O) 3.95 -21.0 -22.2 -22.2 -23.4 0.81", "O 120 (Ga2) 3.99 -4.80 -5.56 -5.19 -5.79 0.50"]}, "run_times": ["r²SCAN ground state, with core levels and field gradients, in VASP, 2 runs (173 to 174 atoms): 537 to 826 s each on 16 vCPUs (AMD EPYC, Intel Xeon).", "LAK ground state, with core levels and field gradients, in VASP (173 atoms): 661 s on 16 vCPUs (Intel Xeon).", "HSE06 ground state, with core levels and field gradients, in VASP (173 atoms): 2,225 s on 16 vCPUs (Intel Xeon)."]}